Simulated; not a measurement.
{"formula": "ZnGaON", "space_group": "Pmc2_1", "property": "orbital make-up of the electronic states", "method": {"name": "r²SCAN, with Löwdin's projections of the states", "program": "our DFT code", "known_error": "In our tests on 61 crystals, our DFT code and VASP agreed within 0.05 eV on a centre and 1 point on a share nine times in ten, but another choice of orbitals often changes a share by 10 to 60% of itself, and typically moves a centre by 0.1 eV, or by 0.3 for an early metal's d and 0.7 for a metal's p."}, "notes": ["Our DFT code projects the states on free atoms' orbitals, made orthogonal by Löwdin's method, and our own script averages over energy, so counts and shares are approximate.", "A shell's centre is the mean energy of the middle 80% of its filled states, over all its element's atoms, and its marks are the means around their 10% and 90% points. Its count includes its share of the bonds, so a formally empty shell has one too.", "What a shell has below the lowest energy that is counted, as in the 2s bands of N, O and F, is left out, so its count can be short.", "In our tests against measurement (in arXiv:1505.05245 and arXiv:2007.11150), r²SCAN put the d states of Zn and Cd 1.6 to 3.2 eV too high.", "Energies are from the valence-band top, and states are counted down to −12 eV, or −17 for Zn 3d and Ga 4s. A shell may have gaps between its marks, so its centre is a mean and needn't be a level. Weight in a distant band can pull a mark far out, and the centre too.", "The shares of the highest filled and the lowest empty state are means over any states that are degenerate with them. Those within 0.3 eV can differ, since a flatter band nearby can outweigh that state.", "The remaining notes are on the crystal's structure and ground state.", "The gap of an oxide of Zn, Cd, In or tetravalent Sn in r²SCAN is often half the real one."], "caution": "Some of these results are doubtful; see the notes after them.", "values": {"filled_shells": {"Zn 3d": {"electrons_per_atom": 10.0, "centre_eV": -5.03, "lower_mark_eV": -5.9, "upper_mark_eV": -3.1}, "Ga 4s": {"electrons_per_atom": 0.7, "centre_eV": -7.03, "lower_mark_eV": -14.6, "upper_mark_eV": -3.0}, "Ga 4p": {"electrons_per_atom": 0.9, "centre_eV": -3.87, "lower_mark_eV": -6.3, "upper_mark_eV": -1.2}, "O 2p": {"electrons_per_atom": 5.1, "centre_eV": -3.83, "lower_mark_eV": -6.3, "upper_mark_eV": -1.3}, "N 2p": {"electrons_per_atom": 4.5, "centre_eV": -2.29, "lower_mark_eV": -5.9, "upper_mark_eV": -0.4}}, "shares_within_0.3_eV_of_the_valence_band_top_percent": {"N 2p": 62, "O 2p": 19, "Zn 3d": 12, "Ga 4p": 2, "Ga 4s": 1, "the rest": 5}, "shares_within_0.3_eV_of_the_conduction_band_bottom_percent": {"Ga 4s": 21, "N 2p": 5, "O 2p": 3, "Ga 4p": 2, "Zn 3d": 1, "the rest": 69}, "shares_of_the_highest_filled_state_percent": {"N 2p": 56, "O 2p": 26, "Zn 3d": 12, "Ga 4s": 1, "the rest": 5}, "shares_of_the_lowest_empty_state_percent": {"Ga 4s": 23, "Ga 4p": 1, "the rest": 75}}, "structure": {"cell": {"a": 3.203, "b": 5.593, "c": 5.199}, "sites": [["Zn", "2a", 0, 0.1532, 0], ["Ga", "2b", 0.5, 0.329, 0.4868], ["O", "2b", 0.5, 0.3481, 0.8582], ["N", "2a", 0, 0.1821, 0.3791]], "relaxed_in": "r²SCAN", "starting_structure": "a calculated one from the Open Quantum Materials Database"}, "ground_state": {"method": "r²SCAN", "program": "our DFT code", "energy_above_hull_meV_per_atom": 42, "magnetic_order": "none"}, "notes_on_the_results": {"notes": ["The rest of the states lies in shells that aren't named, such as most elements' outer s, or in no orbital, as between the atoms. At the conduction-band bottom it is so large that the named shells are a poor description. Most metals' empty p shells aren't projected on, so their neighbours' counts and shares take in part of that weight.", "The remaining notes are on the crystal's structure and ground state.", "The crystal lies 42 meV per atom above another structure of this formula, one from our own calculations in space group P3m1."]}, "run_times": {"this_property": ["Our DFT code, r²SCAN single point with density of states (8 atoms, 200 k-points, 1,870-point k-mesh for the density of states): 15 s on 16 vCPUs (AMD EPYC)."]}}